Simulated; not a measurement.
{"formula": "C24H20Cd2Cl2N12O2", "space_group": "P-1", "property": "Bader charges", "method": {"name": "r²SCAN+rVV10, with Bader's analysis of the density", "program": "our DFT code", "known_error": "In our tests on over 100 crystals, our DFT code's and VASP's mean charges of an element differed by 0.01 e in the median, and by about 0.3 e at most, in perchlorates, where our DFT code's match a calculation with all the electrons."}, "notes": ["Sites are numbered by element in the order of the structure's list, and are given only where an element's atoms differ by 0.05 e or more.", "A Bader charge is not an oxidation state: in a salt it's usually smaller, and in an alloy it also counts how the atoms share the space.", "Our own script averages the atoms' charges, and gives any maximum of the density on a bond between two like atoms of a non-metal or metalloid to those atoms.", "The remaining notes are on the crystal's structure and ground state.", "r²SCAN makes azides too stable beside N₂. So an azide can seem stable though the real one would release energy by giving off N₂.", "The gap in r²SCAN+rVV10 is typically 20 to 30% too narrow, by our tests."], "structure": {"cell": {"a": 8.374, "b": 8.819, "c": 9.984, "alpha": 72.62, "beta": 87.12, "gamma": 82.94}, "sites": [["Cd", "2i", 0.1393, 0.3292, 0.0917], ["C", "2i", 0.0555, 0.9685, 0.8786], ["C", "2i", 0.1062, 0.731, 0.6359], ["C", "2i", 0.1021, 0.926, 0.7481], ["C", "2i", 0.1415, 0.0538, 0.9439], ["C", "2i", 0.1794, 0.0248, 0.6348], ["C", "2i", 0.1929, 0.8181, 0.5228], ["C", "2i", 0.2264, 0.9688, 0.521], ["C", "2i", 0.296, 0.1194, 0.8951], ["C", "2i", 0.4208, 0.0384, 0.8376], ["C", "2i", 0.4277, 0.7407, 0.1886], ["C", "2i", 0.4389, 0.8905, 0.2036], ["C", "2i", 0.4447, 0.3291, 0.8748], ["O", "2i", 0.3423, 0.4299, 0.5203], ["N", "2i", 0.0412, 0.6758, 0.2884], ["N", "2i", 0.0499, 0.6286, 0.1918], ["N", "2i", 0.0588, 0.5845, 0.0891], ["N", "2i", 0.061, 0.7839, 0.7455], ["N", "2i", 0.0817, 0.0824, 0.0614], ["N", "2i", 0.3109, 0.2597, 0.9177], ["H", "2i", 0.0725, 0.6155, 0.6378], ["H", "2i", 0.2008, 0.1436, 0.6342], ["H", "2i", 0.2273, 0.7669, 0.4384], ["H", "2i", 0.2877, 0.0451, 0.4328], ["H", "2i", 0.3337, 0.3954, 0.4374], ["H", "2i", 0.3225, 0.6788, 0.2238], ["H", "2i", 0.3391, 0.9539, 0.2453], ["H", "2i", 0.4117, 0.9211, 0.8272], ["H", "2i", 0.4533, 0.3967, 0.5466], ["H", "2i", 0.4504, 0.4442, 0.8919], ["Cl", "2i", 0.3752, 0.2988, 0.2481]], "relaxed_in": "r²SCAN+rVV10", "starting_structure": "a measured one from the Crystallography Open Database"}, "values": {"mean_charges_e": {"Cd": 1.27, "C": 0.27, "O": -1.19, "N": -0.78, "H": 0.2, "Cl": -0.71}, "charges_of_unlike_sites_e": {"C1": 0.6, "C2": 0.56, "C3": 0.53, "C4": 0.59, "C5": -0.01, "C6": -0.01, "C7": -0.03, "C8": 0.55, "C9": -0.01, "C10": -0.03, "C11": -0.03, "C12": 0.56, "N1": -0.08, "N2": -0.24, "N3": -0.4, "N4": -1.32, "N5": -1.3, "N6": -1.31, "H1": 0.11, "H2": 0.12, "H3": 0.1, "H4": 0.11, "H5": 0.59, "H6": 0.11, "H7": 0.08, "H8": 0.11, "H9": 0.57, "H10": 0.11}, "mean_basin_volumes_Å3": {"Cd": 15.9, "C": 10.1, "O": 22.7, "N": 14.2, "H": 5.4, "Cl": 35.5}}, "ground_state": {"method": "r²SCAN+rVV10", "program": "our DFT code", "energy_above_hull_meV_per_atom": 258, "magnetic_order": "none"}, "notes_on_the_results": {"notes": ["The basins leave out 4% of the cell, where the density is under 0.001 electrons per bohr³.", "The remaining notes are on the crystal's structure and ground state.", "Its volume ends 7% smaller than in the measured structure from which it began. The calculation leaves out thermal and zero-point expansion."]}, "run_times": {"this_property": ["Our DFT code, r²SCAN+rVV10 single point with Bader charges (62 atoms, 72 k-points): 53 s on 16 vCPUs (AMD EPYC)."]}}